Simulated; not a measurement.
{"formula": "AgAu2GeSe4", "space_group": "I222", "property": "Mössbauer parameters", "of": {"nucleus": "197Au"}, "method": {"name": "r²SCAN+rVV10", "program": "dft", "known_error": "Those of linear gold(I) were 11 to 38% too small, and those of square-planar gold(III) up to 1.9 mm/s off, most of all where the measured one is near zero."}, "notes": ["Spin–orbit coupling is left out, which can move the gradients at and beside Au. In our tests it moved some heavy elements' by next to nothing, and Bi's in Bi₂Se₃ by over half."], "structure": {"cell": {"a": 6.616, "b": 6.344, "c": 9.022}, "sites": [["Ag", "2a", 0, 0, 0], ["Au", "4h", 0.5, 0.2685, 0], ["Ge", "2d", 0, 0.5, 0], ["Se", "8k", 0.2009, 0.2831, 0.8414]], "relaxed_in": "r²SCAN+rVV10", "starting_structure": "a calculated one from the Alexandria database"}, "values": {"sites": {"Au": {"isomer_shift_mm_per_s": null, "quadrupole_splitting_mm_per_s": -3.88, "Vzz_1e21_V_per_m2": -36.6, "asymmetry": 0.01, "Vzz_axis": "towards a neighbouring Se"}}}, "ground_state": {"method": "r²SCAN+rVV10", "program": "dft", "energy_above_hull_meV_per_atom": 96, "magnetic_order": "none"}, "notes_on_the_results": {"notes": ["The parameters are for atoms at rest. Velocities are for the γ ray of 77.3 keV. The splitting has the sign of eQVzz, for the ground level's tabulated quadrupole moment Q of +547 mb (Stone, IAEA, INDC(NDS)-0833, 2021).", "At Au the isomer shift comes out as +1.25 mm/s.", "By Löwdin's projections in the DFT code, Au's d orbitals hold 9.67 electrons, and dxy + dx²−y² − (dxz + dyz)/2 − dz² is +0.24, with z along the axis of Vzz. These counts move charge from anions to cations, so they compare only between sites with like neighbours, and to about 0.03 electron. A positive imbalance makes Vzz more positive, but uneven p orbitals, which aren't counted, often outweigh it.", "The isomer shift is against a source in Pt, from the density at the nucleus by a straight line that is fitted to the measured shifts of 12 sites. It misses those by nearly a fifth of their range, so the shift isn't given as a value."]}, "run_times": {"this_property": ["r²SCAN+rVV10 single point with electric field gradients (8 atoms, 13×13×13 k-mesh): 1.9 min on 4 vCPUs (Intel Xeon).", "r²SCAN+rVV10 single point with electric field gradients on a coarser k-mesh as a check (8 atoms, 10×10×10 k-mesh): 2.8 min on 4 vCPUs (Intel Xeon).", "r²SCAN+rVV10 single point (8 atoms, 8×8×8 k-mesh): 19 s on 16 vCPUs (AMD EPYC).", "Together these used 24 vCPU-minutes."]}}